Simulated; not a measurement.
{"material": "A monolayer of NbOBr₂, of NbOI₂'s type, at +2% strain along y (with x held)", "series": ["A monolayer of NbOBr₂: the strain along y (with x held) changes"], "method": "Plane-wave PAW DFT in VASP, with static nuclei and a dipole correction, for a free-standing layer. It's relaxed in r²SCAN+rVV10 at 700 eV and 8×6 k-points, and everything is relaxed again in each of r²SCAN, PBEsol and LDA. The strain is from each method's own relaxed lattice (positive is tensile), and is held. No larger cell was tried, so an antipolar or other form could lie lower. HSE06 gives single points on the r²SCAN+rVV10 structures, at 450 eV and 6×4 k-points. Levels are generalised Kohn–Sham ones, on the mesh and the lines of symmetry, or for HSE06 on its mesh and at the main method's edges and valleys. Spin–orbit coupling is left out unless it's named, and starts with spin were tried in r²SCAN+rVV10. The layer's type of structure is assumed, and it may never have been made in that form. The polar form is tested by shaking it and relaxing it again without symmetry, in one cell. A reversal is the same in every cell, on the polar form's lattice. Its path is a climbing-image elastic band without symmetry, by way of the lowest of several forms that lie midway between the polarities. Any other of those that lies under that band's top gets a band too, and the lowest top, to within 1%, is the barrier. It's tested for a lower way beside it, by its curvatures or, if it's a midway form, by a shake. HSE06's barrier is only the highest of its energies at the summits and wells of r²SCAN+rVV10's path, and not its own saddle's. Real layers switch by nuclei and moving walls, so the barrier gives no coercive field or Curie temperature. The FFT grids are set by hand, so that compared runs share them, and VASP warns wherever one is under its accurate size.", "definitions": "The layer has metal–oxygen chains along x, which halogens bridge along y, in a rectangular cell of 8 atoms. Its polar shift is the metals' along x, from midway between their oxygens. The pairing is the difference between the long and short metal–metal distances along y. The polarisation is the dipole per area, from Berry phases on the straight way from no shift, and the effective charge is a metal's share of that dipole over the shift. The barrier is the top of the path over the polar form, with that form's lattice held.", "known_errors": ["Against measurements, r²SCAN+rVV10's mean absolute error, as a share of their mean, is 0.4% for lattice constants (16 values; 8% in changes between like cases, with 15 of 16 the right way; mark met); 21% for polar displacements in the types of NbOI₂ and CuInP₂S₆ (8 values, mostly too low; 33% in changes between like cases, with 5 of 5 the right way; mark missed); 5% for the metals' pairing in NbOI₂'s type (3 values, mostly too high; 16% in changes between like cases, with 3 of 3 the right way; mark met); and it's right on whether one cell is polar, antipolar or centred for 17 of 17 compounds (mark met). The marks are our own, and were set beforehand. Nearly all those measurements are of bulk crystals, and some at room temperature. They don't include the lattices of SnS, SnSe, GeS or GeSe, on which the methods differ far more.", "Polarisations and barriers weren't checked against measurements. In an early sample of these monolayers, r²SCAN+rVV10's barriers differ from the RPA's by 4.6% (4 cases, mostly above, and 8% at worst). A barrier depends steeply on the lattice. Repeats with other shakes and four times the search found no lower form, and moved the relaxed barriers by up to 0.2 meV a cell in SnS, GeSe and In₂Se₃, and 2.5 meV (0.9%) in CuInP₂S₆.", "In an early sample, Quantum ESPRESSO differs from VASP by 0.1% (2 cases, mostly below, and 0.8% at worst) in the polarisation, and 3.0% (2 cases, and 47% at worst) in the barrier. Each such percentage is the sum of the differences' sizes over the sum of the values'. A later case can differ by more than the sample's worst.", "Band edges and gaps weren't checked against measurements. These methods' gaps, HSE06's included, are usually under a free layer's quasiparticle gap."], "verdict": {"r²SCAN+rVV10": "The polar form is a local minimum.", "r²SCAN": "The polar form is a local minimum.", "PBEsol": "The polar form is a local minimum.", "LDA": "It has no polar well of 0.1 meV a cell or more.", "methods_agree_on_whether_it_has_a_stable_polar_form": "no"}, "form_relaxed_from_a_polar_start": {"r²SCAN+rVV10": {"lattice_A": [3.869, 7.139], "thickness_A": 4.18, "polar_shift_A": 0.111, "pairing_A": 1.049}, "r²SCAN": {"lattice_A": [3.885, 7.174], "thickness_A": 4.17, "polar_shift_A": 0.128, "pairing_A": 1.058}, "PBEsol": {"lattice_A": [3.864, 7.105], "thickness_A": 4.14, "polar_shift_A": 0.099, "pairing_A": 1.019}, "LDA": {"lattice_A": [3.814, 7.041], "thickness_A": 4.12, "polar_shift_A": 0.0, "pairing_A": 1.004}, "r²SCAN+rVV10_bonds_A": ["Nb: 1 O at 1.82, 1 O at 2.05, 2 Br at 2.59, 2 Br at 2.70"], "tension_along_x_and_y_N_per_m": {"r²SCAN+rVV10": [0.12, 1.4], "r²SCAN": [0.1, 1.37], "PBEsol": [0.11, 1.28], "LDA": [0.01, 1.3]}, "polarisation_pC_per_m": {"r²SCAN+rVV10": 126.0, "r²SCAN": 142.0, "PBEsol": 118.0, "HSE06": 123.0}, "effective_charge_e": {"r²SCAN+rVV10": 9.8, "r²SCAN": 9.6, "PBEsol": 10.2, "HSE06": 9.6}, "gap_eV": {"r²SCAN+rVV10": 1.029, "r²SCAN": 1.058, "PBEsol": 0.73, "PBEsol with spin–orbit coupling": 0.725, "LDA": 0.583, "HSE06": 1.746}, "valence_and_conduction_edges_against_the_vacuum_above_eV": {"r²SCAN+rVV10": [-5.921, -4.892], "r²SCAN": [-5.905, -4.846], "PBEsol": [-5.597, -4.867], "PBEsol with spin–orbit coupling": [-5.588, -4.863], "LDA": [-5.792, -5.209], "HSE06": [-6.365, -4.618]}, "their_places": {"r²SCAN+rVV10": ["X", "Y"], "PBEsol with spin–orbit coupling": ["X", "Y"], "HSE06": ["X", "Y"]}}, "other_forms'_energies_on_that_lattice_meV_per_cell": {"with no polar shift": {"r²SCAN+rVV10": 27.3, "r²SCAN": 45.88, "PBEsol": 17.79, "LDA": 0.0, "HSE06": 63.44}, "with the cell's two metals shifted opposite ways": {"r²SCAN+rVV10": 5.93, "r²SCAN": 7.37, "PBEsol": 4.37, "LDA": "relaxes to no shift"}}, "reversal_with_the_lattice_held": {"barrier_meV_per_cell": {"r²SCAN+rVV10": 15.05, "r²SCAN": 24.49, "PBEsol": 9.99, "HSE06": 33.61}, "methods_agree_that_the_top_is_above_the_polar_form": "yes", "route": {"r²SCAN+rVV10": "By the form with the cell's two metals shifted opposite ways, with a top on each side of that.", "r²SCAN": "By the form with the cell's two metals shifted opposite ways, with a top on each side of that.", "PBEsol": "By the form with the cell's two metals shifted opposite ways, with a top on each side of that."}, "r²SCAN+rVV10_path": {"note": "The second half is the first one's image.", "distance_over_all_atoms_A": [0.0, 0.03, 0.08, 0.13, 0.18, 0.23], "energy_meV_per_cell": [0.0, 1.6, 9.1, 15.0, 9.9, 5.9], "polar_shift_A": [0.11, 0.1, 0.08, 0.05, 0.02, 0.0], "bonds_at_the_top_A": ["Nb: 1 O at 1.83, 1 O at 2.04, 2 Br at 2.59, 2 Br at 2.69", "Nb: 1 O at 1.93, 1 O at 1.94, 2 Br at 2.59, 2 Br at 2.69"], "largest_force_left_at_the_top_eV_per_A": 0.011}}, "r²SCAN+rVV10_structure_relaxed_from_a_polar_start": {"cell_A": [[3.8692, 0.0, 0.0], [0.0, 7.1388, 0.0], [0.0, 0.0, 19.0]], "fractional_positions": {"Nb": "0.0373 0.7867 0.5000; 0.0373 0.2133 0.5000", "O": "0.5087 0.7812 0.5000; 0.5087 0.2188 0.5000", "Br": "0.0051 0.0000 0.6100; 0.0051 0.0000 0.3900; 0.9998 0.5000 0.5920; 0.9998 0.5000 0.4080"}}, "run_times": ["r²SCAN+rVV10 relaxation in VASP, 5 runs (8 atoms): 644 to 1,854 s each on 16 vCPUs (AMD EPYC).", "r²SCAN+rVV10 single point and bands in VASP (8 atoms): 415 s on 32 vCPUs (AMD EPYC).", "r²SCAN+rVV10 relaxation in VASP, 4 runs (8 atoms): 425 to 1,886 s each on 32 vCPUs (AMD EPYC, Intel Xeon).", "r²SCAN+rVV10 elastic band in VASP, 4 runs (8 atoms): 1,810 to 3,711 s each on 32 vCPUs (AMD EPYC).", "r²SCAN+rVV10 Berry phases in VASP (8 atoms): 1,120 s on 32 vCPUs (AMD EPYC).", "r²SCAN relaxation in VASP, 3 runs (8 atoms): 884 to 1,747 s each on 16 vCPUs (AMD EPYC).", "r²SCAN single point and bands in VASP (8 atoms): 374 s on 32 vCPUs (AMD EPYC).", "r²SCAN relaxation in VASP, 3 runs (8 atoms): 716 to 1,393 s each on 32 vCPUs (AMD EPYC, Intel Xeon).", "r²SCAN elastic band in VASP, 4 runs (8 atoms): 1,813 to 2,882 s each on 32 vCPUs (AMD EPYC).", "r²SCAN Berry phases in VASP (8 atoms): 899 s on 32 vCPUs (Intel Xeon).", "PBEsol relaxation in VASP, 7 runs (8 atoms): 210 to 2,002 s each on 16 vCPUs (AMD EPYC, Intel Xeon).", "PBEsol single point and bands in VASP (8 atoms): 224 s on 32 vCPUs (AMD EPYC).", "PBEsol single point and bands with spin–orbit coupling in VASP (8 atoms): 1,119 s on 32 vCPUs (Intel Xeon).", "PBEsol elastic band in VASP, 2 runs (8 atoms): 1,657 to 1,926 s each on 32 vCPUs (AMD EPYC, Intel Xeon).", "PBEsol Berry phases in VASP (8 atoms): 775 s on 32 vCPUs (AMD EPYC).", "LDA relaxation in VASP, 5 runs (8 atoms): 124 to 1,262 s each on 16 vCPUs (AMD EPYC, Intel Xeon).", "LDA single point and bands in VASP (8 atoms): 274 s on 32 vCPUs (AMD EPYC).", "HSE06 single point in VASP, 4 runs (8 atoms): 563 to 1,967 s each on 32 vCPUs (AMD EPYC, Intel Xeon).", "r²SCAN+rVV10 single points with spin in VASP (8 atoms): 1,027 s on 32 vCPUs (AMD EPYC).", "r²SCAN+rVV10 single points with spin in VASP (8 atoms): 1,573 s on 16 vCPUs (AMD EPYC).", "HSE06 Berry phases in VASP (8 atoms): 2,403 s on 16 vCPUs (AMD EPYC)."]}